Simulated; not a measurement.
{"material": "amorphous Hf₂Y₂O₇ on AlGaAs₂", "family": "amorphous insulators on silicon, germanium and other cubic channels", "design": {"channel": "AlGaAs2", "host": "Hf", "guest": "Y", "share": 0.5, "nitrogen": 0}, "what": "one periodic stack of amorphous Hf₂Y₂O₇ and AlGaAs₂(001), with two interfaces", "formula": "Al24Ga24Hf22Y22As40O89", "method": "A stack is periodic, with two abrupt interfaces on AlGaAs₂(001), and has no native oxide, interlayer, hydrogen or fixed charge. Both of the channel's faces end in Al and Ga. The insulator has just enough extra anions to take the electrons of the faces' cut bonds. The channel is an unstrained, ordered cell of eight atoms, and not a random alloy. The insulator was melted and quenched between the faces by the learned potential PET-MAD, with every mass set to 25 u, under restraints that keep the channel whole, its back bonds free of anions, the anions apart and the film unpolarised. Then r²SCAN relaxed it for up to about eight steps at one k-point, with the channel's inner planes held, and lined up the two sides by the potentials at their atoms. The insulator's edges are medians over 6 cells of the glass alone, which PET-MAD quenched and r²SCAN relaxed. They are from PBE0 with 1/ε∞ of exact exchange, in one snapshot of PET-MAD's zero-point and 300 K vibrations. The channel's edges are HSE06's at r²SCAN's lattice, with the valence edge raised as spin–orbit coupling raises r²SCAN's. The code is our DFT code, but for the channel's lattice and spin–orbit shift and the glass's ε∞, which are VASP's.", "check_against_measurements": {"summary": "This method failed its check, against internal photoemission from one group on 12 channels and photoemission from seven groups on silicon. Between channels, a change in the insulator's conduction edge over the channel's valence edge was 0.68 eV off (root mean square), where 0.5 was allowed and predicting no change gives 0.70. A change of insulator was 0.69 eV off for electrons, against 0.64, and 0.87 for holes, against 0.92. Without silica, both were about twice as far off as predicting no change. Against internal photoemission, the conduction edges of insulators other than silica lay 0.5 eV too low on silicon, on average, and 0.5 eV too high on germanium. Barriers for holes were 0.7 eV too high on average, and Al₂O₃'s and HfO₂'s on silicon 0.9 to 2.3 eV too high. Nine of the alloy channels weren't compared, SiGe among them. The channel's gap, which the barrier for electrons subtracts, is unchecked, as are the density, the permittivity and the bonds.", "properties": {}}, "caveats": ["The potential feels no long-range field, and it sets where the ions near the interface end up, and so the interface's dipole. Melting eight pairs again in r²SCAN moved their mean barriers by up to 0.7 eV, and the standard errors leave that out.", "A stack has a gap if r²SCAN gives it over 0.3 eV at its one k-point. The others are averaged in, and the mean is unsound if they are the majority.", "By our own rule, a cell is partly crystallised if its cations' strongest Bragg peak is over half a perfect crystal's. Glassy ones have 0.15 to 0.4 of it, and some lie between.", "The hybrid's gaps of these glasses can miss those of real films by about 2 eV either way. Silica's is 9.9 eV against a measured 8.9 (Afanas'ev and Stesmans, 2000)."], "this_stack": {"electron_barrier_ev": 1.342, "hole_barrier_ev": 3.107, "r2scan_gap_at_one_k_point_ev": 2.12}, "mean_of_all_stacks": {"electron_barrier_ev": 1.375, "hole_barrier_ev": 3.074, "percent_with_a_gap": 100.0}, "partly_crystallised": false, "strongest_bragg_peak_of_the_cations": 0.372, "mean_atom_of_the_channel_faces": {"bonds_to_insulator_anions": 2.0, "bonds_to_insulator_cations": 0.125, "bonds_along_the_face": 0.0, "share_with_under_four_bonds": 0.0}, "largest_force_left_ev_angstrom": 0.06, "quench_ps": 14.1, "structure_from_learned_potential": {"lattice_angstrom": [[11.347, 0.0, 0.0], [0.0, 11.347, 0.0], [0.0, 0.0, 30.956]], "sites_fractional": [["Al", 0.9531, 0.9682, 0.4638], ["Ga", 0.2493, 0.2415, 0.4453], ["Al", 0.9955, 0.4806, 0.4628], ["Ga", 0.2593, 0.7779, 0.4636], ["Al", 0.4703, 0.9887, 0.4612], ["Ga", 0.78, 0.2793, 0.4605], ["Al", 0.5494, 0.5532, 0.4625], ["Ga", 0.7567, 0.7516, 0.4545], ["As", 0.1184, 0.3745, 0.4093], ["As", 0.3818, 0.1174, 0.4064], ["As", 0.1156, 0.8791, 0.4171], ["As", 0.3751, 0.629, 0.4184], ["As", 0.6295, 0.3869, 0.4176], ["As", 0.8749, 0.1253, 0.4158], ["As", 0.6175, 0.8788, 0.4149], ["As", 0.8861, 0.6205, 0.4141], ["Al", 0.9964, 0.2446, 0.366], ["Ga", 0.2443, 0.9953, 0.3664], ["Al", 0.0032, 0.75, 0.3679], ["Ga", 0.2524, 0.5025, 0.3676], ["Al", 0.5073, 0.2562, 0.3676], ["Ga", 0.746, 0.0013, 0.3686], ["Al", 0.4977, 0.7516, 0.3681], ["Ga", 0.7544, 0.5029, 0.3676], ["As", 0.1246, 0.125, 0.3207], ["As", 0.3754, 0.375, 0.3207], ["As", 0.1246, 0.625, 0.3207], ["As", 0.3754, 0.875, 0.3207], ["As", 0.6246, 0.125, 0.3207], ["As", 0.8754, 0.375, 0.3207], ["As", 0.6246, 0.625, 0.3207], ["As", 0.8754, 0.875, 0.3207], ["Al", 0.0, 0.0, 0.2749], ["Ga", 0.25, 0.25, 0.2749], ["Al", 0.0, 0.5, 0.2749], ["Ga", 0.25, 0.75, 0.2749], ["Al", 0.5, 0.0, 0.2749], ["Ga", 0.75, 0.25, 0.2749], ["Al", 0.5, 0.5, 0.2749], ["Ga", 0.75, 0.75, 0.2749], ["As", 0.1246, 0.375, 0.2291], ["As", 0.3754, 0.125, 0.2291], ["As", 0.1246, 0.875, 0.2291], ["As", 0.3754, 0.625, 0.2291], ["As", 0.6246, 0.375, 0.2291], ["As", 0.8754, 0.125, 0.2291], ["As", 0.6246, 0.875, 0.2291], ["As", 0.8754, 0.625, 0.2291], ["Al", 0.0, 0.25, 0.1833], ["Ga", 0.25, 0.0, 0.1833], ["Al", 0.0, 0.75, 0.1833], ["Ga", 0.25, 0.5, 0.1833], ["Al", 0.5, 0.25, 0.1833], ["Ga", 0.75, 0.0, 0.1833], ["Al", 0.5, 0.75, 0.1833], ["Ga", 0.75, 0.5, 0.1833], ["As", 0.1246, 0.125, 0.1375], ["As", 0.3754, 0.375, 0.1375], ["As", 0.1246, 0.625, 0.1375], ["As", 0.3754, 0.875, 0.1375], ["As", 0.6246, 0.125, 0.1375], ["As", 0.8754, 0.375, 0.1375], ["As", 0.6246, 0.625, 0.1375], ["As", 0.8754, 0.875, 0.1375], ["Al", 0.9957, 0.0038, 0.0906], ["Ga", 0.2404, 0.2598, 0.0897], ["Al", 0.0059, 0.4949, 0.0896], ["Ga", 0.2539, 0.7445, 0.0921], ["Al", 0.5011, 0.9992, 0.0932], ["Ga", 0.7455, 0.2515, 0.0888], ["Al", 0.4982, 0.5032, 0.089], ["Ga", 0.7532, 0.748, 0.0906], ["As", 0.1189, 0.376, 0.0347], ["As", 0.3671, 0.1237, 0.0516], ["As", 0.1103, 0.8561, 0.0494], ["As", 0.3817, 0.6369, 0.0413], ["As", 0.6062, 0.3664, 0.0414], ["As", 0.8785, 0.1305, 0.0402], ["As", 0.6265, 0.8771, 0.0469], ["As", 0.8855, 0.6228, 0.0444], ["Al", 0.953, 0.2782, 0.9845], ["Ga", 0.2475, 0.979, 0.0141], ["Al", 0.0321, 0.7179, 0.9922], ["Ga", 0.2495, 0.5208, 0.9943], ["Al", 0.4975, 0.1959, 0.9954], ["Ga", 0.7249, 0.0181, 0.999], ["Al", 0.4781, 0.801, 0.9968], ["Ga", 0.7563, 0.4866, 0.0069], ["O", 0.9876, 0.1977, 0.9385], ["Y", 0.8966, 0.8643, 0.5539], ["O", 0.6557, 0.7307, 0.8768], ["O", 0.5598, 0.0795, 0.7682], ["O", 0.7364, 0.2357, 0.6087], ["O", 0.4989, 0.9803, 0.8936], ["O", 0.4298, 0.0653, 0.6837], ["O", 0.2051, 0.057, 0.7378], ["O", 0.439, 0.5433, 0.691], ["O", 0.0094, 0.0001, 0.6041], ["O", 0.8456, 0.3822, 0.9668], ["O", 0.8951, 0.3827, 0.4863], ["Y", 0.2321, 0.6438, 0.9013], ["O", 0.0438, 0.7641, 0.5982], ["Y", 0.8526, 0.3489, 0.5578], ["O", 0.4099, 0.2002, 0.9478], ["O", 0.3234, 0.5112, 0.7739], ["Y", 0.0491, 0.1858, 0.7478], ["O", 0.6232, 0.128, 0.9814], ["Y", 0.3397, 0.6075, 0.6312], ["Hf", 0.143, 0.3873, 0.6067], ["O", 0.3752, 0.8836, 0.4831], ["O", 0.3262, 0.4925, 0.9413], ["Y", 0.8657, 0.0991, 0.6388], ["O", 0.8666, 0.7956, 0.8343], ["Y", 0.3863, 0.7231, 0.7868], ["O", 0.2265, 0.5391, 0.5772], ["Hf", 0.7721, 0.4605, 0.9101], ["Y", 0.443, 0.3652, 0.9086], ["Y", 0.9783, 0.9911, 0.9458], ["O", 0.4746, 0.2292, 0.5805], ["Y", 0.6351, 0.127, 0.5583], ["Y", 0.2954, 0.4829, 0.5139], ["O", 0.729, 0.0506, 0.8304], ["O", 0.207, 0.4843, 0.6571], ["Hf", 0.3124, 0.2014, 0.8321], ["O", 0.8988, 0.2158, 0.796], ["O", 0.3413, 0.3817, 0.8467], ["O", 0.7236, 0.486, 0.577], ["O", 0.7584, 0.9243, 0.6622], ["O", 0.5526, 0.607, 0.7703], ["Y", 0.5873, 0.3838, 0.6278], ["O", 0.1062, 0.5235, 0.4984], ["O", 0.8676, 0.3668, 0.8634], ["O", 0.3625, 0.3269, 0.4805], ["O", 0.4465, 0.2954, 0.6635], ["O", 0.6888, 0.5254, 0.6675], ["Hf", 0.589, 0.6281, 0.7033], ["O", 0.8399, 0.8717, 0.4813], ["O", 0.2185, 0.8147, 0.7922], ["Hf", 0.3619, 0.1996, 0.5272], ["O", 0.4937, 0.077, 0.5082], ["O", 0.3008, 0.794, 0.6155], ["Y", 0.847, 0.5942, 0.6234], ["Hf", 0.6363, 0.8627, 0.6154], ["O", 0.8848, 0.156, 0.7049], ["O", 0.9933, 0.4964, 0.5898], ["Y", 0.3717, 0.882, 0.5568], ["O", 0.7398, 0.2304, 0.5157], ["O", 0.7871, 0.9493, 0.9502], ["O", 0.2404, 0.1017, 0.8809], ["Y", 0.9962, 0.2191, 0.8684], ["O", 0.144, 0.354, 0.7455], ["Hf", 0.3804, 0.8914, 0.6696], ["O", 0.6586, 0.6477, 0.4871], ["Hf", 0.8842, 0.9613, 0.8211], ["O", 0.4038, 0.8824, 0.7351], ["O", 0.3734, 0.2518, 0.7686], ["O", 0.9838, 0.7753, 0.7531], ["O", 0.2088, 0.1524, 0.4935], ["O", 0.4855, 0.532, 0.5136], ["O", 0.0917, 0.7588, 0.8698], ["Hf", 0.6047, 0.6145, 0.5548], ["O", 0.87, 0.6009, 0.8941], ["O", 0.5428, 0.7655, 0.948], ["O", 0.4911, 0.9693, 0.6109], ["Hf", 0.3422, 0.0256, 0.928], ["Y", 0.1755, 0.9245, 0.8491], ["Hf", 0.5495, 0.0397, 0.8337], ["Y", 0.305, 0.3836, 0.7042], ["O", 0.9127, 0.6722, 0.6822], ["O", 0.6133, 0.4285, 0.8849], ["O", 0.6661, 0.3275, 0.7819], ["O", 0.9833, 0.0189, 0.8741], ["O", 0.81, 0.9507, 0.7589], ["O", 0.9994, 0.0018, 0.5156], ["Y", 0.7409, 0.1359, 0.7565], ["Y", 0.4881, 0.4085, 0.7984], ["O", 0.1222, 0.5259, 0.8611], ["O", 0.2502, 0.0028, 0.6435], ["O", 0.2189, 0.2536, 0.6449], ["O", 0.8834, 0.429, 0.7401], ["O", 0.2213, 0.7346, 0.5207], ["Y", 0.6911, 0.7239, 0.8083], ["Hf", 0.3611, 0.1557, 0.6316], ["O", 0.2928, 0.0734, 0.568], ["O", 0.0035, 0.2576, 0.5898], ["O", 0.742, 0.7285, 0.5922], ["O", 0.0083, 0.9253, 0.6883], ["Hf", 0.4912, 0.7974, 0.8861], ["O", 0.7116, 0.5704, 0.958], ["Y", 0.7607, 0.7523, 0.9352], ["O", 0.3901, 0.6707, 0.8569], ["Hf", 0.8211, 0.3849, 0.7979], ["O", 0.9301, 0.6874, 0.5289], ["O", 0.7403, 0.9765, 0.5792], ["O", 0.2417, 0.3177, 0.5575], ["Hf", 0.3888, 0.0644, 0.7474], ["O", 0.9568, 0.7969, 0.9541], ["O", 0.3822, 0.9186, 0.9837], ["Hf", 0.1193, 0.8837, 0.6386], ["Y", 0.103, 0.1195, 0.5546], ["O", 0.7453, 0.7101, 0.7353], ["O", 0.2152, 0.8124, 0.6918], ["O", 0.0486, 0.5647, 0.786], ["Hf", 0.179, 0.445, 0.8023], ["O", 0.535, 0.7703, 0.6653], ["O", 0.1812, 0.019, 0.9606], ["O", 0.4841, 0.204, 0.8524], ["O", 0.5294, 0.8496, 0.82], ["Hf", 0.0818, 0.6412, 0.5505], ["Hf", 0.9137, 0.6002, 0.7432], ["Hf", 0.8553, 0.8441, 0.7092], ["O", 0.3588, 0.0337, 0.8125], ["O", 0.3063, 0.8601, 0.8988], ["Hf", 0.1273, 0.8853, 0.744], ["O", 0.5334, 0.7757, 0.5652], ["O", 0.4971, 0.5381, 0.5989], ["Hf", 0.982, 0.6412, 0.8458], ["O", 0.1405, 0.269, 0.8241], ["O", 0.0424, 0.9963, 0.7916], ["O", 0.8237, 0.5714, 0.8045], ["O", 0.1464, 0.6358, 0.9695]]}, "structure_after_r2scan": {"lattice_angstrom": [[11.347, 0.0, 0.0], [0.0, 11.347, 0.0], [0.0, 0.0, 30.956]], "sites_fractional": [["Al", 0.9552, 0.9679, 0.4637], ["Ga", 0.2511, 0.24, 0.4452], ["Al", 0.9996, 0.4828, 0.4622], ["Ga", 0.2626, 0.7802, 0.4641], ["Al", 0.4742, 0.9881, 0.4606], ["Ga", 0.7846, 0.2817, 0.46], ["Al", 0.5517, 0.5539, 0.4621], ["Ga", 0.7596, 0.7512, 0.4549], ["As", 0.1206, 0.3737, 0.4095], ["As", 0.3824, 0.1159, 0.4062], ["As", 0.1171, 0.8784, 0.4174], ["As", 0.3764, 0.6302, 0.4189], ["As", 0.6316, 0.387, 0.4178], ["As", 0.8759, 0.1255, 0.4159], ["As", 0.6204, 0.8778, 0.415], ["As", 0.8874, 0.6212, 0.4141], ["Al", 0.997, 0.2447, 0.366], ["Ga", 0.2441, 0.9951, 0.3662], ["Al", 0.0039, 0.7505, 0.3677], ["Ga", 0.2536, 0.5029, 0.3677], ["Al", 0.5073, 0.2564, 0.3677], ["Ga", 0.7472, 0.0019, 0.3683], ["Al", 0.4986, 0.7522, 0.368], ["Ga", 0.7549, 0.5029, 0.3675], ["As", 0.1246, 0.125, 0.3207], ["As", 0.3754, 0.375, 0.3207], ["As", 0.1246, 0.625, 0.3207], ["As", 0.3754, 0.875, 0.3207], ["As", 0.6246, 0.125, 0.3207], ["As", 0.8754, 0.375, 0.3207], ["As", 0.6246, 0.625, 0.3207], ["As", 0.8754, 0.875, 0.3207], ["Al", 0.0, 0.0, 0.2749], ["Ga", 0.25, 0.25, 0.2749], ["Al", 0.0, 0.5, 0.2749], ["Ga", 0.25, 0.75, 0.2749], ["Al", 0.5, 0.0, 0.2749], ["Ga", 0.75, 0.25, 0.2749], ["Al", 0.5, 0.5, 0.2749], ["Ga", 0.75, 0.75, 0.2749], ["As", 0.1246, 0.375, 0.2291], ["As", 0.3754, 0.125, 0.2291], ["As", 0.1246, 0.875, 0.2291], ["As", 0.3754, 0.625, 0.2291], ["As", 0.6246, 0.375, 0.2291], ["As", 0.8754, 0.125, 0.2291], ["As", 0.6246, 0.875, 0.2291], ["As", 0.8754, 0.625, 0.2291], ["Al", 0.0, 0.25, 0.1833], ["Ga", 0.25, 0.0, 0.1833], ["Al", 0.0, 0.75, 0.1833], ["Ga", 0.25, 0.5, 0.1833], ["Al", 0.5, 0.25, 0.1833], ["Ga", 0.75, 0.0, 0.1833], ["Al", 0.5, 0.75, 0.1833], ["Ga", 0.75, 0.5, 0.1833], ["As", 0.1246, 0.125, 0.1375], ["As", 0.3754, 0.375, 0.1375], ["As", 0.1246, 0.625, 0.1375], ["As", 0.3754, 0.875, 0.1375], ["As", 0.6246, 0.125, 0.1375], ["As", 0.8754, 0.375, 0.1375], ["As", 0.6246, 0.625, 0.1375], ["As", 0.8754, 0.875, 0.1375], ["Al", 0.9962, 0.003, 0.0906], ["Ga", 0.2404, 0.2597, 0.0903], ["Al", 0.0066, 0.4946, 0.0896], ["Ga", 0.2541, 0.7441, 0.0923], ["Al", 0.5013, 0.999, 0.093], ["Ga", 0.745, 0.2512, 0.089], ["Al", 0.4981, 0.503, 0.0889], ["Ga", 0.7534, 0.7477, 0.0911], ["As", 0.1196, 0.3746, 0.0348], ["As", 0.3674, 0.1251, 0.0519], ["As", 0.1104, 0.8555, 0.0495], ["As", 0.3818, 0.6374, 0.0411], ["As", 0.6061, 0.3658, 0.041], ["As", 0.8782, 0.1302, 0.0409], ["As", 0.6268, 0.8755, 0.0468], ["As", 0.8863, 0.6246, 0.0452], ["Al", 0.954, 0.2769, 0.9862], ["Ga", 0.2475, 0.9806, 0.015], ["Al", 0.032, 0.7178, 0.9927], ["Ga", 0.2491, 0.5201, 0.9945], ["Al", 0.4989, 0.1955, 0.9959], ["Ga", 0.7253, 0.0169, 0.9994], ["Al", 0.4774, 0.802, 0.9968], ["Ga", 0.7575, 0.4883, 0.0082], ["O", 0.9868, 0.1968, 0.9399], ["Y", 0.8967, 0.8635, 0.5536], ["O", 0.6516, 0.7273, 0.8765], ["O", 0.5564, 0.0784, 0.7691], ["O", 0.7441, 0.2316, 0.6083], ["O", 0.4965, 0.9787, 0.8944], ["O", 0.422, 0.0642, 0.6841], ["O", 0.2009, 0.057, 0.7387], ["O", 0.441, 0.5348, 0.6915], ["O", 0.0053, 0.9978, 0.6046], ["O", 0.8472, 0.3821, 0.9689], ["O", 0.8981, 0.3861, 0.4857], ["Y", 0.2289, 0.641, 0.9018], ["O", 0.04, 0.7607, 0.5994], ["Y", 0.8602, 0.3486, 0.557], ["O", 0.4106, 0.1992, 0.9484], ["O", 0.3207, 0.515, 0.7743], ["Y", 0.046, 0.187, 0.7498], ["O", 0.6243, 0.1273, 0.9821], ["Y", 0.3476, 0.6038, 0.6304], ["Hf", 0.1516, 0.3873, 0.6043], ["O", 0.3797, 0.8842, 0.4836], ["O", 0.3231, 0.4897, 0.9411], ["Y", 0.858, 0.0858, 0.6411], ["O", 0.8626, 0.7962, 0.8368], ["Y", 0.3834, 0.7218, 0.7871], ["O", 0.2322, 0.5416, 0.5758], ["Hf", 0.7748, 0.4595, 0.9125], ["Y", 0.4426, 0.3633, 0.9087], ["Y", 0.9774, 0.9902, 0.9469], ["O", 0.4835, 0.2242, 0.5799], ["Y", 0.6428, 0.1263, 0.5566], ["Y", 0.3005, 0.4803, 0.5125], ["O", 0.7245, 0.0478, 0.8319], ["O", 0.2126, 0.4823, 0.6557], ["Hf", 0.3101, 0.2016, 0.832], ["O", 0.8944, 0.2136, 0.7979], ["O", 0.3396, 0.3815, 0.8461], ["O", 0.7304, 0.4848, 0.5769], ["O", 0.752, 0.9182, 0.664], ["O", 0.5514, 0.6051, 0.771], ["Y", 0.5941, 0.3786, 0.6272], ["O", 0.1106, 0.5261, 0.498], ["O", 0.8702, 0.3678, 0.8647], ["O", 0.3675, 0.3248, 0.4792], ["O", 0.4519, 0.2907, 0.6625], ["O", 0.691, 0.5227, 0.6678], ["Hf", 0.5889, 0.6229, 0.7035], ["O", 0.8403, 0.8735, 0.4816], ["O", 0.2173, 0.8174, 0.7921], ["Hf", 0.3697, 0.1989, 0.5262], ["O", 0.5025, 0.0788, 0.5064], ["O", 0.2984, 0.7886, 0.6168], ["Y", 0.8528, 0.5951, 0.6227], ["Hf", 0.6331, 0.8574, 0.6155], ["O", 0.8785, 0.1502, 0.7066], ["O", 0.9995, 0.4982, 0.5894], ["Y", 0.3688, 0.8774, 0.5572], ["O", 0.7477, 0.2306, 0.5153], ["O", 0.787, 0.9478, 0.9506], ["O", 0.2381, 0.1035, 0.8812], ["Y", 0.9978, 0.219, 0.8701], ["O", 0.1454, 0.3531, 0.7449], ["Hf", 0.3775, 0.889, 0.6696], ["O", 0.6609, 0.6473, 0.4873], ["Hf", 0.8807, 0.9609, 0.823], ["O", 0.4038, 0.8813, 0.7351], ["O", 0.3724, 0.2505, 0.7683], ["O", 0.9798, 0.7727, 0.7547], ["O", 0.2132, 0.153, 0.4945], ["O", 0.4895, 0.5294, 0.5131], ["O", 0.0905, 0.7572, 0.8695], ["Hf", 0.6096, 0.6114, 0.5546], ["O", 0.8699, 0.6007, 0.8945], ["O", 0.5395, 0.7642, 0.9479], ["O", 0.4872, 0.9627, 0.613], ["Hf", 0.3402, 0.027, 0.9289], ["Y", 0.1739, 0.9242, 0.8498], ["Hf", 0.5453, 0.0388, 0.8348], ["Y", 0.306, 0.3779, 0.7025], ["O", 0.9118, 0.6701, 0.683], ["O", 0.6165, 0.4244, 0.8885], ["O", 0.6636, 0.3275, 0.7833], ["O", 0.9819, 0.0187, 0.8751], ["O", 0.805, 0.9461, 0.7608], ["O", 0.0024, 0.9991, 0.5158], ["Y", 0.7377, 0.1341, 0.7584], ["Y", 0.4844, 0.4105, 0.7972], ["O", 0.1188, 0.5233, 0.8612], ["O", 0.247, 0.9995, 0.6408], ["O", 0.2242, 0.2517, 0.643], ["O", 0.8849, 0.4237, 0.7425], ["O", 0.2223, 0.7435, 0.522], ["Y", 0.6888, 0.7254, 0.8085], ["Hf", 0.3652, 0.1521, 0.6301], ["O", 0.3006, 0.0722, 0.567], ["O", 0.0186, 0.2632, 0.5845], ["O", 0.7421, 0.7264, 0.5921], ["O", 0.0019, 0.9236, 0.6888], ["Hf", 0.488, 0.7959, 0.8863], ["O", 0.716, 0.5736, 0.9592], ["Y", 0.7618, 0.7523, 0.9341], ["O", 0.3856, 0.6699, 0.857], ["Hf", 0.8188, 0.383, 0.8], ["O", 0.9332, 0.6879, 0.5283], ["O", 0.7385, 0.9727, 0.5808], ["O", 0.2592, 0.3216, 0.5576], ["Hf", 0.3863, 0.0615, 0.7478], ["O", 0.9575, 0.796, 0.9543], ["O", 0.3823, 0.9204, 0.9842], ["Hf", 0.1155, 0.8812, 0.6393], ["Y", 0.1088, 0.1136, 0.5548], ["O", 0.7426, 0.7059, 0.7354], ["O", 0.2114, 0.8162, 0.6929], ["O", 0.0485, 0.5644, 0.7858], ["Hf", 0.1774, 0.4449, 0.8015], ["O", 0.5311, 0.7627, 0.6654], ["O", 0.1802, 0.019, 0.9614], ["O", 0.4803, 0.2029, 0.8534], ["O", 0.5257, 0.8491, 0.8205], ["Hf", 0.0852, 0.6422, 0.5503], ["Hf", 0.9118, 0.5961, 0.7437], ["Hf", 0.8511, 0.8406, 0.7111], ["O", 0.3552, 0.0328, 0.813], ["O", 0.3038, 0.8609, 0.8991], ["Hf", 0.1217, 0.8865, 0.745], ["O", 0.5307, 0.7695, 0.5665], ["O", 0.5035, 0.5314, 0.5984], ["Hf", 0.9805, 0.6396, 0.8459], ["O", 0.1375, 0.2679, 0.8232], ["O", 0.0372, 0.9956, 0.7922], ["O", 0.8232, 0.5714, 0.8048], ["O", 0.1458, 0.6345, 0.97]]}, "definitions": "The barrier for holes is the channel's valence edge less the insulator's, and that for electrons is the insulator's conduction edge less the channel's. By our own rule, the glass's valence edge passes over one filled level for every 20 anions, which in oxides usually puts it 0.2 to 0.7 eV under the highest, and with nitrogen can put it further. Its conduction edge passes over up to as many empty levels that are spread over fewer than ten atoms.", "run_times": ["r²SCAN and HSE06 on the channel's crystal in our DFT code (8 atoms): 41 s on 16 vCPUs (AMD EPYC).", "melt, quench and vibrations of the glass with PET-MAD, 6 runs (99 atoms): 831 to 927 s each on 4 vCPUs (Intel Xeon).", "r²SCAN relaxation of the glass in our DFT code, 6 runs (99 atoms): 112 to 301 s each on 16 vCPUs (AMD EPYC, Intel Xeon).", "levels of the glass in our DFT code, once with HSE06 and twice with dielectric-dependent PBE0, 6 runs (99 atoms): 342 to 863 s each on 16 vCPUs (AMD EPYC, Intel Xeon).", "melt and quench of the insulator on the channel with PET-MAD, 10 runs (221 atoms): 509 to 1,743 s each on 16 vCPUs (AMD EPYC, Intel Xeon).", "r²SCAN relaxation of the stack in our DFT code, 10 runs (221 atoms): 185 to 621 s each on 16 vCPUs (AMD EPYC, Intel Xeon)."]}